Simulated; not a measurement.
{"formula": "LiMnCrF6", "space_group": "P-31c", "property": "relaxed structure and formation energy", "method": {"name": "r²SCAN+U (U = 1.7 eV on Mn and 1 eV on Cr)", "program": "dft", "known_error": "On oxides and halides with a U in our tests, it missed measured formation enthalpies by 0.03 eV per atom and volumes by 1% on average. Its competing phases and elements may have used any of our builds. Put on one zero, their energies agreed within 0.13 meV per atom in nine of ten, but about one magnetic run in fifty ended in another state."}, "notes": ["A learned potential took the relaxation's first steps, and DFT finished it. No distortion of lower symmetry was looked for, except any that an order of spins or orbitals brings, so the crystal may be unstable against one.", "The hull is built from a list of measured and predicted phases of these elements, in the same method. Most of those were relaxed by a learned potential and then loosely by DFT, which in a few left the potential's cell as it was.", "The energies of the metals with a U, and of O₂, F₂ and Cl₂, each have a shift that is fitted to measured formation enthalpies.", "In our tests on fluorides of Cr and Co, the method favoured the metal's higher valence by about 0.2 eV per metal atom, which bears on the energy above the hull.", "The formation energy is relative to bcc Li, Mn's fitted energy, Cr's fitted energy and F₂'s fitted energy.", "In our tests on five chlorides and bromides, the gap in r²SCAN with a U was up to 1.5 eV too narrow. We have tested no fluoride, whose gap may be several eV too narrow.", "r²SCAN+U can choose the wrong magnetic order, or give one to a crystal that really has none."], "caution": "Some of these results are doubtful; see the notes after them.", "values": {"formation_energy_eV_per_atom": -3.015, "energy_above_hull_meV_per_atom": 62, "band_gap_eV": 3.53, "gap_is_direct": false, "least_direct_gap_eV": 3.56, "density_g_per_cm3": 3.64, "volume_Å3_per_atom": 11.56, "magnetic_order": "ferromagnetic", "kind_of_order_is_decided_in_this_method": false, "net_moment_μB_per_formula_unit": 8.0, "dimensions_of_bonding": 3, "is_polar": false, "nearest_neighbours_Å": {"Cr–F": 1.92, "Mn–F": 2.12, "Li–F": 2.14}, "neighbours": {"Li": "6 F at 2.14 Å [LiF₆ octahedron, angles 85 to 95°]", "Mn": "6 F at 2.12 Å [MnF₆ octahedron, angles 77 to 98°]", "Cr": "6 F at 1.92 Å [CrF₆ octahedron, angles 86 to 93°]", "F": "1 Cr at 1.92 Å, 1 Mn at 2.12 Å and 1 Li at 2.14 Å"}, "shortest_distances_of_other_pairs_Å": {"Mn–Cr": 3.04, "Li–Mn": 3.73, "Li–Cr": 3.73}, "lowest_mixture_of_other_formulas": [{"formula": "LiCrF4", "space_group": "P2_1/c", "share_of_atoms": 0.667, "formation_energy_eV_per_atom": -3.106, "structure_is_by_analogy": true}, {"formula": "MnF2", "space_group": "P4_2/mnm", "share_of_atoms": 0.333, "formation_energy_eV_per_atom": -2.953, "structure_is_from": "the Materials Project"}], "energy_above_that_mixture_meV_per_atom": 41}, "measured": ["Measured on LiMnCrF6 (trigonal, P321): density 3.64 g/cm³ (pycnometry).", "Measured on LiMnCrF6 (trigonal, P321): density 3.698 g/cm³ (X-ray density).", "Measured on LiMnCrF6 (phase not stated): saturation moment per atom 0.456 μB (4.2 K)."], "structure": {"cell": {"a": 5.264, "c": 8.667}, "sites": [["Li", "2b", 0, 0, 0], ["Mn", "2c", "1/3", "2/3", 0.25], ["Cr", "2d", "2/3", "1/3", 0.25], ["F", "12i", 0.0294, 0.3584, 0.6299]], "relaxed_in": "r²SCAN+U (U = 1.7 eV on Mn and 1 eV on Cr)", "before_relaxation": {"source": "a calculated one from the Alexandria database", "space_group": "P-31c", "cell": {"a": 5.352, "c": 8.902}, "sites": [["Li", "2b", 0, 0, 0], ["Mn", "2c", "1/3", "2/3", 0.25], ["Cr", "2d", "2/3", "1/3", 0.25], ["F", "12i", 0.0273, 0.3582, 0.6312]]}}, "notes_on_the_results": {"notes": ["Through its 6 F, Li shares corners with 6 Mn and 6 Cr. Through its 6 F, Mn shares edges with 3 Cr, and corners with 6 Li. Through its 6 F, Cr shares edges with 3 Mn, and corners with 6 Li.", "The crystal lies 62 meV per atom above another structure of this formula, one built by analogy with a form of LiMnVF₆, in space group P321. That structure has a formation energy of −3.077 eV per atom and 11.1 Å³ per atom, and is listed with 27 atoms in its primitive cell. On its own mesh of k-points, that structure's gap is 3.4 eV in r²SCAN+U (a full calculation may find another magnetic order, and a gap that differs by about 1 eV).", "The magnetic order is undecided, since the lowest states are too close to rank with confidence.", "The gap depends on the order: in r²SCAN+U and on the same k-points, another state, with opposed spins and no net moment, has a gap that is 0.07 eV wider.", "Occupations of the d shells' natural orbitals, out of 1 for each spin, with U = 1 eV on Cr and 1.7 eV on Mn: Mn, majority 1.00 × 5 and minority 0.07 × 2, 0.02 × 3; Cr, majority 0.98 × 3, 0.24 × 2 and minority 0.20 × 2, 0.09 × 2, 0.08.", "The band gap is indirect, from a point near k = (0.65, −0.32, 0.28) to a point near k = (0.46, 0.07, 0.27). Both edges of the gap belong to the majority spin. The least direct gap within one spin lies at a point near k = (0.5, −0.25, 0.4). Here k is in the reciprocal axes of the conventional cell."]}, "run_times": {"relaxation_and_ground_state": ["The learned potential PET-OMat, first guess at the structure, which DFT may not use (18 atoms): 11 s on 4 vCPUs (AMD EPYC).", "r²SCAN+U single point, 9 runs (18 atoms, spin-polarised): from 10 s (48 k-points, light settings) to 38 s (96 k-points, light settings) on 4 vCPUs (Intel Xeon), summing to 3.3 min.", "r²SCAN+U single point, 12 runs (spin-polarised): from 7 s to 31 s (both of those: 36 atoms, 24 k-points, light settings) on 16 vCPUs, summing to 2.7 min.", "r²SCAN+U relaxation, 3 runs (18 atoms, spin-polarised, 6 steps): from 11 s (48 k-points) to 24 s (245 k-points) on 16 vCPUs (AMD EPYC), summing to 47 s.", "r²SCAN+U single point with band energies, 2 runs (18 atoms, 245 k-points, spin-polarised): 10 s (bands at 60 k-points) and 11 s (bands at 54 k-points) on 16 vCPUs (AMD EPYC).", "Together these used 75 vCPU-minutes."]}}